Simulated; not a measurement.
{"formula": "CuAsO3", "space_group": "R-3", "property": "band gap", "method": {"name": "HSE06, without phonons or spin–orbit coupling, but for the values that name the coupling", "program": "dft", "known_error": "In our tests on 80 compounds of Cu or Ag, HSE06 missed the measured gap by 0.35 eV on average, and was usually too narrow."}, "notes": ["HSE06's band edges were sought on its k-mesh, at points where the ground state's bands lie at or near their edges, and where its own levels pointed to a narrower gap. So a place that symmetry doesn't fix is usually taken from those bands, and is only rough.", "The change that spin–orbit coupling makes to the gap is from HSE06 made self-consistent with it.", "Coordinates of k are in the reciprocal axes of the conventional cell.", "The remaining notes are on the crystal's structure and ground state.", "r²SCAN binds monovalent Cu in oxides too weakly against divalent Cu and the metal, by about 0.1 eV for each Cu atom in our test against measurement. So it makes Cu₂O unstable against CuO and Cu, though the real one is stable.", "r²SCAN puts Cu's and Ag's filled d levels too high, so such a compound's gap is typically 0.8 to 1.5 eV too narrow, and can close."], "caution": "The crystal's structure or ground state is in some doubt; see the notes after the results.", "structure": {"cell": {"a": 4.955, "c": 14.847}, "sites": [["Cu", "6c", 0, 0, 0.1187], ["As", "6c", 0, 0, 0.3359], ["O", "18f", 0.0039, 0.3807, 0.93]], "relaxed_in": "r²SCAN", "starting_structure": "a calculated one from the Open Quantum Materials Database"}, "values": {"band_gap_eV": 0.82, "gap_type": "indirect", "valence_top_at": "near k = (0.43, −0.12, 0.69)", "conduction_bottom_at": "Γ", "least_direct_gap_eV": 0.89, "least_direct_gap_at": "Γ", "band_gap_with_spin_orbit_eV": 0.8, "least_direct_gap_with_spin_orbit_eV": 0.83}, "ground_state": {"method": "r²SCAN", "program": "dft", "energy_above_hull_meV_per_atom": 141, "band_gap_eV": 0.0, "magnetic_order": "none"}, "notes_on_the_results": {"notes": ["The structure was relaxed as a metal's, since r²SCAN leaves it no gap.", "The remaining notes are on the crystal's structure and ground state.", "Learned potentials relaxed some other structures of this formula and put them higher, and DFT didn't calculate them, so one may still be lower."]}, "run_times": {"this_property": ["HSE06 single point with band energies, 2 runs (10 atoms, 196 k-points): 25 s (bands at 4 k-points) and 31 s (bands at 3 k-points) on 16 vCPUs (AMD EPYC).", "HSE06 single point (10 atoms, 196 k-points): 38 s on 16 vCPUs (AMD EPYC).", "r²SCAN+SOC single point with band energies (10 atoms, 320 k-points, with a search for the band edges over many further k-points): 13 s on 16 vCPUs (AMD EPYC).", "HSE06+SOC single point with band energies, 2 runs (10 atoms, 196 k-points, bands at 2 k-points): 2.7 to 3.5 min each on 16 vCPUs (AMD EPYC).", "Together these used 2.1 vCPU-hours."]}}